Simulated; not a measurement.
{"formula": "Pt6AuB3", "space_group": "P1", "property": "orbital make-up of the electronic states", "method": {"name": "r²SCAN, with Löwdin's projections of the states", "program": "our DFT code", "known_error": "In our tests on 61 crystals, our DFT code and VASP agreed within 0.05 eV on a centre and 1 point on a share nine times in ten, but another choice of orbitals often changes a share by 10 to 60% of itself, and typically moves a centre by 0.1 eV, or by 0.3 for an early metal's d and 0.7 for a metal's p."}, "notes": ["Our DFT code projects the states on free atoms' orbitals, made orthogonal by Löwdin's method, and our own script averages over energy, so counts and shares are approximate.", "A shell's centre is the mean energy of the middle 80% of its filled states, over all its element's atoms, and its marks are the means around their 10% and 90% points. Its count includes its share of the bonds, so a formally empty shell has one too.", "Energies are from the Fermi level, and states are counted down to −12 eV, or −17 for B 2p. A shell may have gaps between its marks, so its centre is a mean and needn't be a level. Weight in a distant band can pull a mark far out, and the centre too.", "Densities of states are of both spins, and are converged to about 5%, except beside narrow peaks and in dips. Those at the Fermi level are averaged over about 0.1 eV, so beside a steep edge they take in its tail.", "The rest of the states lies in shells that aren't named, such as most elements' outer s, or in no orbital, as between the atoms. Most metals' empty p shells aren't projected on, so their neighbours' counts and shares take in part of that weight.", "These states are calculated without spin–orbit coupling, which would split Au 5d and Pt 5d."], "structure": {"cell": {"a": 5.578, "b": 5.623, "c": 5.608, "alpha": 65.4, "beta": 60.45, "gamma": 85.13}, "sites": [["Pt", "1a", 0, 0, 0], ["Pt", "1a", 0.0196, 0.0861, 0.4556], ["Pt", "1a", 0.0408, 0.5185, 0.5806], ["Pt", "1a", 0.3961, 0.4545, 0.8413], ["Pt", "1a", 0.4998, 0.992, 0.5016], ["Pt", "1a", 0.7465, 0.4932, 0.201], ["Au", "1a", 0.497, 0.9361, 0.0166], ["B", "1a", 0.1085, 0.7413, 0.7768], ["B", "1a", 0.3604, 0.3828, 0.2594], ["B", "1a", 0.7638, 0.6979, 0.4427]], "relaxed_in": "r²SCAN", "starting_structure": "a calculated one from the Alexandria database"}, "values": {"filled_shells": {"Pt 5d": {"electrons_per_atom": 8.9, "centre_eV": -3.88, "lower_mark_eV": -6.8, "upper_mark_eV": -1.4}, "Au 5d": {"electrons_per_atom": 9.7, "centre_eV": -4.17, "lower_mark_eV": -6.2, "upper_mark_eV": -1.9}, "B 2p": {"electrons_per_atom": 2.4, "centre_eV": -5.39, "lower_mark_eV": -7.6, "upper_mark_eV": -1.6}}, "states_at_the_fermi_level_per_eV_per_atom": 0.35, "mean_states_per_eV_per_atom_in_ranges_from_the_fermi_level": {"−1.5 to 0 eV": 0.51, "−0.3 to 0 eV": 0.37, "0 to 0.3 eV": 0.33, "0 to 1.5 eV": 0.28}, "shares_at_the_fermi_level_percent": {"Pt 5d": 54, "B 2p": 19, "Au 5d": 4, "the rest": 23}, "states_at_the_fermi_level_per_eV_per_atom_of_its_element": {"Pt 5d": 0.31, "Au 5d": 0.15, "B 2p": 0.22}}, "ground_state": {"method": "r²SCAN", "program": "our DFT code", "energy_above_hull_meV_per_atom": 94, "magnetic_order": "none"}, "notes_on_the_results": {"notes": ["Within 1.5 eV of the Fermi level the density of states, per eV and atom and averaged over about 0.1 eV, is highest (0.91) at the lower end of that range. Within 1.5 eV of the Fermi level it is lowest (0.24) at +1.40 eV."]}, "run_times": {"this_property": ["Our DFT code, r²SCAN single point with density of states (10 atoms, 448 k-points, 2,730-point k-mesh for the density of states): 1.7 min on 16 vCPUs (AMD EPYC)."]}}